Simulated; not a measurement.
{"formula": "CaZn4Al2", "space_group": "I4/mmm", "property": "orbital make-up of the electronic states", "method": {"name": "r²SCAN, with Löwdin's projections of the states", "program": "our DFT code", "known_error": "In our tests on 61 crystals, our DFT code and VASP agreed within 0.05 eV on a centre and 1 point on a share nine times in ten, but another choice of orbitals often changes a share by 10 to 60% of itself, and typically moves a centre by 0.1 eV, or by 0.3 for an early metal's d and 0.7 for a metal's p."}, "notes": ["Our DFT code projects the states on free atoms' orbitals, made orthogonal by Löwdin's method, and our own script averages over energy, so counts and shares are approximate.", "A shell's centre is the mean energy of the middle 80% of its filled states, over all its element's atoms, and its marks are the means around their 10% and 90% points. Its count includes its share of the bonds, so a formally empty shell has one too.", "In our tests against measurement (in arXiv:1505.05245 and arXiv:2007.11150), r²SCAN put the d states of Zn and Cd 1.6 to 3.2 eV too high.", "Energies are from the Fermi level, and states are counted down to −17 eV. A shell may have gaps between its marks, so its centre is a mean and needn't be a level. Weight in a distant band can pull a mark far out, and the centre too.", "Densities of states are of both spins, and are converged to about 5%, except beside narrow peaks and in dips. Those at the Fermi level are averaged over about 0.1 eV, so beside a steep edge they take in its tail.", "The empty d shell of Ca is projected on for the shares, and not for the counts.", "The d shell of Ca is wide enough to take in part of the neighbours' states, so its weight at the Fermi level can be too high."], "caution": "Some of these results are doubtful; see the notes after them.", "structure": {"cell": {"a": 6.771, "c": 5.198}, "sites": [["Ca", "2a", 0, 0, 0], ["Zn", "8h", 0.3076, 0.3076, 0], ["Al", "4d", 0, 0.5, 0.25]], "relaxed_in": "r²SCAN", "starting_structure": "a calculated one from the Alexandria database"}, "values": {"filled_shells": {"Zn 3d": {"electrons_per_atom": 10.0, "centre_eV": -8.05, "lower_mark_eV": -8.4, "upper_mark_eV": -7.6}, "Al 3p": {"electrons_per_atom": 3.1, "centre_eV": -4.21, "lower_mark_eV": -8.2, "upper_mark_eV": -1.2}}, "states_at_the_fermi_level_per_eV_per_atom": 0.37, "mean_states_per_eV_per_atom_in_ranges_from_the_fermi_level": {"−1.5 to 0 eV": 0.26, "−0.3 to 0 eV": 0.32, "0 to 0.3 eV": 0.44, "0 to 1.5 eV": 0.42}, "shares_at_the_fermi_level_percent": {"Al 3p": 20, "Ca 3d": 15, "Zn 3d": 2, "the rest": 63}, "states_at_the_fermi_level_per_eV_per_atom_of_its_element": {"Ca 3d": 0.4, "Zn 3d": 0.013, "Al 3p": 0.26}}, "ground_state": {"method": "r²SCAN", "program": "our DFT code", "energy_above_hull_meV_per_atom": 113, "magnetic_order": "none"}, "notes_on_the_results": {"notes": ["Within 1.5 eV of the Fermi level the density of states, per eV and atom and averaged over about 0.1 eV, is highest (0.48) at +1.35 eV. Within 1.5 eV of the Fermi level it is lowest (0.16) at −0.75 eV.", "The rest of the states lies in shells that aren't named, such as most elements' outer s, or in no orbital, as between the atoms. At the Fermi level it is so large that the named shells are a poor description. Most metals' empty p shells aren't projected on, so their neighbours' counts and shares take in part of that weight."]}, "run_times": {"this_property": ["Our DFT code, r²SCAN single point with density of states, 2 runs (7 atoms, 9×9×9 k-mesh, 16×16×16 k-mesh for the density of states): 10 to 11 s each on 16 vCPUs (AMD EPYC).", "Of these, the runs added for the analysis of the shells (methods run: r²SCAN) used 2.7 vCPU-minutes.", "Of these, the runs added for the analysis of the Fermi level (methods run: r²SCAN) used 2.9 vCPU-minutes.", "A calculation may also rest on runs that weren't added for it."]}}